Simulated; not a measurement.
{"formula": "CuGaS2", "space_group": "I-42d", "property": "point defect", "of": {"defect": "Tm on Cu's site"}, "method": {"name": "HSE06 supercell at one k-point, with the atoms held where r²SCAN left them after a search in PBEsol, and corrected for its size, with the 4f electrons of Tm held in the core, as many as Tm³⁺ has", "program": "VASP 6.6.1, with our DFT code for the band gap and the permittivities, and pydefect 0.10.1 for the correction", "known_error": "This sort of defect wasn't checked systematically, but donors' levels deeper than 0.1 eV were 0.3 eV from measured ones on average, and anion vacancies' 0.5 eV; any level at which the 4f shell of Tm gains or loses an electron is missing, and so is any charge that needs one."}, "notes": ["Charges from +2 to 0 were calculated, in a supercell of 48 atoms whose images lie 9.9 Å apart. There, at one mean-value k-point, away from Γ, VASP relaxed nine defect structures with PBEsol, and then, with r²SCAN, the best at each charge that the defect held. A relaxation stops, often at its first step in the second functional, once it is predicted to gain under 4 meV more in the first or 8 meV in the second, and that gain is counted. One that runs out of steps may have up to 50 meV left. The size correction (after Kumagai and Oba) uses a static permittivity of 9.5 to 10.2 by axis.", "Only the nearest neighbours are listed, so longer bonds may be left out.", "The remaining notes are on the crystal's structure and ground state.", "r²SCAN puts Cu's and Ag's filled d levels too high, so such a compound's gap is typically 0.6 to 1.1 eV too narrow, and can close."], "caution": "Some of these results are doubtful; see the notes after them.", "values": {"host_band_gap_eV": 2.15, "stable_charges": [2, 0], "further_charges_may_be_stable": true, "transition_levels": [{"charges": "+2/0", "above_valence_band_eV": 1.57, "below_conduction_band_eV": 0.58}]}, "structure": {"cell": {"a": 5.319, "c": 10.511}, "sites": [["Cu", "4a", 0, 0, 0], ["Ga", "4b", 0, 0, 0.5], ["S", "8d", 0.25, 0.25, 0.125]], "relaxed_in": "r²SCAN", "starting_structure": "a measured one from the Crystallography Open Database"}, "ground_state": {"method": "r²SCAN", "program": "our DFT code", "energy_above_hull_meV_per_atom": 0, "magnetic_order": "none"}, "notes_on_the_results": {"notes": ["VASP then ran HSE06 on three of the defect's structures and on the perfect cell, with the atoms held. Those are the states that were stable in r²SCAN or might become so, and the hybrid hasn't tested any other charge. The valence-band top is the perfect cell's highest level, moved by r²SCAN's step from its k-point to the true top, and the gap of 2.1 eV is HSE06's by our DFT code.", "As the Fermi level rises through the gap, the defect's charge goes from +2 to 0. (+2/0) lies 1.57 eV above the valence-band top and 0.58 eV below the conduction-band bottom. It takes more than one electron at once (negative U), and there the charge +1 lies 0.19 eV higher. No negative state was found to be stable in the gap.", "Counting from the valence-band top, the study from r²SCAN's energies, in the same gap, has (+2/0) at 1.57 eV.", "At a charge of +2, it has 4 S at 2.52 Å, where Cu had 4 S at 2.29 Å. At a charge of 0, it has 4 S at 2.48 to 2.72 Å and 1 Ga at 2.81 Å, where Cu had 4 S at 2.29 Å, and lies 0.5 Å off the site.", "The 4f electrons of Tm are held in the core, so any band edge, level or trapping that they would bring is left out. No run was made at a negative charge, since the search stops where PBEsol shows no level of the defect's own for more electrons, so such a state isn't ruled out."]}, "run_times": {"this_property": ["Our DFT code, r²SCAN single point (8 atoms, 75 k-points): 6 s on 4 vCPUs (AMD EPYC).", "Our DFT code, HSE06 single point (8 atoms, 5×5×5 k-mesh): 29 s on 16 vCPUs (AMD EPYC).", "Our DFT code, r²SCAN single point with band energies (8 atoms, 147 k-points, bands at 4 k-points): 5 s on 4 vCPUs (AMD EPYC).", "Our DFT code, r²SCAN DFPT Γ-point phonons, permittivity and Born charges with their ground state (8 atoms, 147 k-points, 147-point k-mesh for the density and further k-points of its own for the field's response): 31 s on 16 vCPUs (AMD EPYC).", "pydefect, finite-size charge corrections, 15 runs: 2 to 4 s each on 4 vCPUs, summing to 37 s.", "Its runs, timed or not, include those on the perfect crystal, and the semilocal search for the defect's structures."]}}